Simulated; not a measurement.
{"film": "amorphous Ga–Zn oxide (Ga:Zn = 1:5)", "defect": "one added H", "method": "Plane-wave PAW DFT in VASP 6.6.1, with the potentials In_d, Ga_d_GW, Zn, O and H, at 450 eV, in a periodic amorphous cell of about 72 metal atoms, made self-consistent at the one k-point (¼, ¼, ¼). Each run begins with a rough one in PBEsol, which in a charged cell gives a BRMIX warning, as it starts from neutral atoms. Every run is a single point at a structure that r²SCAN relaxed in our DFT code, in a cell that a learned potential had quenched. A defect's structure is a minimum from a search about one site. It needn't be the lowest there, nor its charge the stable one. The cell has one defect for about 100 O, and a uniform background cancels any charge. Its O are matched to the perfect film's by the least movement, which also names any vacant site, and a distance from the defect is from the nearest of that site and its H. r²SCAN and LAK are meta-GGAs, and HSE06 is a screened hybrid. A shift is a core electron's binding energy, as XPS sees it, less its element's mean in the perfect cell. An initial-state shift has no hole, and is that of the depth of r²SCAN's 1s level, for the metals too. A shift with the hole comes from the cost in total energy of taking an electron from one atom's O 1s, In 3d, Ga 2p or Zn 2p shell and out of the cell, while the valence electrons relax, without spin, and the atoms and the other core electrons are held. That cost less the 1s level's depth is set against its mean over eight O, or two atoms of that metal, drawn at random from the perfect cell, and the difference is added to the initial-state shift. A defect's cell is aligned with the perfect one on the levels of the half of the atoms that lie furthest from the defect. The atoms described are any hydroxyl's O, the nearest metal to any H on metal and, where electrons are trapped, the nearby metal or pair of metals whose spheres gain most s electrons in r²SCAN. Beside an H, those must also match the metals that hold the electrons in our DFT code. If that leaves no O or no metal, the most changed one is added, which is that within 4 Å whose 1s level the defect moves most, up or down. In, Ga and Zn count as bonded to O within 2.65, 2.35 and 2.5 Å, and to H within 2.45, 2.2 and 2.25, and H to O within 1.3.", "film's_making": "The film is modelled by 7 cubic, periodic and stoichiometric cells of 150 atoms, with no surface and no hydrogen of their own. A learned potential cooled each from a melt, at 30 K/ps from 1,900 to 700 K, at no pressure. Most compositions were cooled more slowly, but those like this one then tend to crystallise. 1 more of this film's cells was dropped for beginning to crystallise. r²SCAN relaxed the cells to zero pressure, though a cube keeps a shear stress of about 1 GPa, and aged them: it put a vacancy (neutral, and +2) or a proton at each O, or a hydride beside each metal atom, relaxed, undid that and relaxed again, and kept any form that was over 0.04 eV lower with no O–O or metal–metal bond. A wider search can still find lower ones. A sputtered or ALD film isn't made so, and its structure may differ.", "known_errors": "An initial-state shift can have the wrong sign beside a defect: in our first 450 or so defects, r²SCAN's hole added 0.4 to 1.0 eV at a hydroxyl, and took 0.3 to 1.0 eV from a metal with trapped electrons, 0.2 ± 0.1 from a hydride's metal and 0.1 ± 0.2 from an O beside a vacancy. Beside a charged defect that was alone, with no free carriers, the shifts would be roughly 0.2 eV higher for each positive charge and lower for each negative one, which can be 100% of them, and that isn't added. The few drawn atoms leave the zero of the shifts with a hole unsure by about 0.04 eV, or 8% of a shift of 0.5 eV. In five defects' cells, a cutoff of 600 eV or four k-points moved r²SCAN's shifts by at most 0.01 eV, or 2% of their mean size. Between gases, such shifts were within about 5% of those of PySCF with all electrons, though each metal had only two or three gases. No larger cell was tried, and no second code has repeated a film.", "lab_check": "Against hydroxyls' measured O 1s shifts in eight crystalline hydroxides and oxyhydroxides, r²SCAN's were 14% (0.16 eV) off on average, mostly too small, which passes our bar of 25%. LAK's and HSE06's were 12% off. In amorphous InGaZnO₄, ZnGa₂O₄ and ZnAl₂O₄, seven separations of O 1s from a metal's line, less the same in that metal's own oxide, were 92% (0.23 eV) off in r²SCAN, which misses that bar, though the sources themselves scatter by 0.1 to 0.3 eV. The shifts of metal–metal bonds in GaSe and InSe had the right sign and were 33% too small, but are too few for a test. No shift at a vacancy or a hydride was checked.", "series": "XPS shifts: added H atoms in amorphous Ga–Zn oxide (Ga:Zn = 1:5)", "cell": {"name": "cell 7, site 124", "atoms_with_no_defect": "Ga12 Zn60 O78", "side_Å": 12.29, "film's_density_g/cm³": 5.27}, "charge": "−1", "hydrogen_is": "H on metal", "atoms_within_4_Å_of_the_defect_or_described_below,_by_their_numbers_in_this_cell,_xyz_in_Å": "H 150: 0.00 0.00 0.00; Zn 59: -0.65 0.37 -1.43; Zn 20: 0.61 1.26 0.91; O 89: -1.10 1.74 1.82; O 133: 1.36 -1.95 1.40; O 87: 2.12 1.78 -0.34; O 81: -0.63 -1.42 -2.36; O 124: -2.46 1.07 -1.04; O 107: 2.25 -1.33 -1.31; O 119: 2.03 0.80 2.31; Ga 1: 1.43 -0.87 2.90; Zn 36: -2.61 2.08 0.58; O 132: -0.38 1.12 -3.23; Zn 57: -1.74 0.25 2.97; Ga 7: -1.99 -2.42 -1.59; Ga 5: 2.76 -2.23 0.14; Zn 24: 3.06 0.46 -1.75; O 115: -2.51 -2.63 0.21; Zn 52: 1.19 -2.23 -2.70; O 137: -0.18 -0.67 3.77", "about_this_form": ["This form came from a search for H on metal, which usually isn't the lowest at this charge: in r²SCAN a hydroxyl beside a metal–metal bond is often lower.", "The film doesn't go back once this defect is undone, so its changes include a lasting rearrangement."], "atoms": [{"line": "O 1s of atom 137", "is": "the most changed O within 4 Å", "neighbours_(and_how_many_O_each_metal_has)": "Ga at 1.84 Å (4 O), Zn at 1.98 Å (4 O), Zn at 2.06 Å (4 O), Zn at 2.09 Å (4 O)", "from_the_defect_Å": 3.83, "in_the_perfect_film": "Ga at 1.79 Å (4 O), Zn at 1.92 Å (4 O), Zn at 1.95 Å (4 O)", "moved_from_there_Å": 0.34, "initial-state_shift_in_r²SCAN_eV": 0.32, "of_which_the_change_from_the_perfect_film_eV": 0.85, "shift_with_the_hole_eV": {"r²SCAN": 0.42, "LAK": 0.44, "HSE06": 0.46}}, {"line": "Zn 2p of atom 59", "is": "the nearest metal to an H on metal", "neighbours": "O at 1.97, 1.97 and 2.03 Å; H at 1.61 Å; nearest metal Zn at 2.76 Å", "from_the_defect_Å": 1.61, "in_the_perfect_film": "O at 1.91, 1.99, 2.00 and 2.03 Å; nearest metal Zn at 2.76 Å", "moved_from_there_Å": 0.3, "initial-state_shift_in_r²SCAN_eV": 0.46, "of_which_the_change_from_the_perfect_film_eV": 0.77, "shift_with_the_hole_eV": {"r²SCAN": 0.11, "LAK": 0.04, "HSE06": 0.09}}], "other_atoms_within_4_Å": {"columns": "the atom (and its neighbours), its distance from the defect in Å, its initial-state shift in r²SCAN, and the change in that from the perfect film, in eV", "rows": ["Zn 20 (3 O and 1 H, was 4 O) 1.67 0.81 0.51", "O 89 (Zn4) 2.75 0.17 0.14", "O 133 (Ga3) 2.76 0.51 0.22", "O 87 (Zn4, was Zn3) 2.79 0.23 0.53", "O 81 (GaZn3) 2.83 -0.04 0.09", "O 124 (Zn4) 2.88 -0.47 -0.34", "O 107 (GaZn2) 2.92 -0.45 -0.20", "O 119 (GaZn3) 3.18 0.40 -0.39", "Ga 1 (4 O) 3.35 0.12 0.37", "Zn 36 (4 O) 3.39 -0.26 0.08", "O 132 (Zn4) 3.44 0.10 0.11", "Zn 57 (4 O) 3.45 -0.01 0.36", "Ga 7 (4 O) 3.51 0.16 0.06", "Ga 5 (4 O) 3.56 0.45 0.14", "Zn 24 (5 O, was 4 O) 3.56 -0.12 -0.40", "O 115 (Ga2Zn) 3.64 0.55 -0.09", "Zn 52 (4 O) 3.70 -0.29 0.10"]}, "initial-state_shifts_in_r²SCAN_of_the_cell's_78_O": {"mean_change_from_the_perfect_film_of_the_10_within_4_Å_eV": 0.09, "greatest_eV": {"here": 0.68, "at_the_same_sites_in_the_perfect_film": 0.79}, "number_over_+0.8_eV": {"here": 0, "at_the_same_sites_in_the_perfect_film": 0}}, "rough_addition_to_the_shifts_beside_the_defect_if_it_were_alone,_with_no_background_or_free_carriers,_as_a_point_charge_in_the_film's_calculated_static_permittivity_eV": -0.24, "mean_seconds_for_one_hole_on_16_vCPUs,_with_the_last_two_starting_from_r²SCAN's_orbitals": {"the start in PBEsol": 229, "r²SCAN": 240, "LAK": 267, "HSE06": 2293}, "run_times": ["r²SCAN ground state, with core levels and field gradients, in VASP, 2 runs (150 to 151 atoms): 347 to 501 s each on 16 vCPUs (Intel Xeon).", "single points with a core hole in r²SCAN, then LAK, then HSE06, in VASP, 2 runs (151 atoms): 2,813 to 3,249 s each on 16 vCPUs (AMD EPYC).", "LAK ground state, with core levels and field gradients, in VASP (151 atoms): 630 s on 16 vCPUs (AMD EPYC).", "HSE06 ground state, with core levels and field gradients, in VASP (151 atoms): 2,728 s on 16 vCPUs (Intel Xeon)."]}